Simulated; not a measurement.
{"formula": "RuBrCl2", "space_group": "Ama2", "property": "plasma frequency and Fermi velocity", "method": {"name": "r²SCAN+rVV10", "program": "The DFT code and BoltzTraP2 26.3.1", "known_error": "In our tests on 28 metals, its plasma frequencies missed the measured ones by 13% in the median and were mostly too high, most of all in the magnets Fe and FeSn, at 1.7 and 2.6 times the measured."}, "notes": ["BoltzTraP2 interpolated the bands from 480 irreducible k-points. The sums over the Fermi surface are at 300 K, without spin–orbit coupling. The plasma frequency is Drude's, unscreened. All electrons are taken to have one mean free path λ, which isn't calculated. Correlations that make electrons heavier are left out.", "These are the figures of the magnetic order that is given, and can change much with that order.", "The remaining notes are on the crystal's structure and ground state.", "Without a U, r²SCAN+rVV10 can turn an insulating oxide or halide with moments into a metal.", "r²SCAN+rVV10 can give a metal moments that are too large, or that the real one lacks, and can choose the wrong order."], "caution": "Some of these results are doubtful; see the notes after them.", "values": {"plasma_frequency_eV": 2.13, "rms_fermi_velocity_1e5_m_per_s": 2.72, "resistivity_times_mean_free_path_1e-16_ohm_m2": 34.8, "lowest_plasma_frequency_eV": 0.81, "highest_plasma_frequency_eV": 3.49, "resistivity_times_mean_free_path_along_best_axis_1e-16_ohm_m2": 14.8, "resistivity_times_mean_free_path_along_worst_axis_1e-16_ohm_m2": 115, "spin_polarisation_of_current_percent": -13}, "structure": {"cell": {"a": 5.674, "b": 6.135, "c": 10.837}, "sites": [["Ru", "4a", 0, 0, 0], ["Br", "4b", 0.25, 0.1693, 0.1612], ["Cl", "4b", 0.25, 0.1564, 0.8487], ["Cl", "4b", 0.25, 0.1937, 0.4985]], "relaxed_in": "r²SCAN+rVV10", "starting_structure": "a calculated one from the Open Quantum Materials Database"}, "ground_state": {"method": "r²SCAN+rVV10", "program": "dft", "energy_above_hull_meV_per_atom": 9, "magnetic_order": "ferromagnetic"}, "notes_on_the_results": {"notes": ["The plasma frequency is 3.49 eV along a, 0.85 along b and 0.81 along c, with a root mean square of 2.13.", "The resistivity times λ is 14.8 × 10⁻¹⁶ Ω m² along a, 101 along b and 115 along c, with a harmonic mean of 34.8.", "The mean plasma frequency is 1.40 eV for the majority spin and 1.60 eV for the minority spin, which add in squares. In these sums the two spins have 0.08 and 0.47 states per eV and atom, with root-mean-square velocities of 4.58 and 2.22 × 10⁵ m/s. With one relaxation time, the current's spin polarisation is 13%, in favour of the minority spin.", "Its free electrons move almost only along one direction. Such a metal often opens a gap by a Peierls distortion, which needs a larger cell or less symmetry than the relaxation allows."]}, "run_times": {"this_property": ["r²SCAN+rVV10 single point with band energies, 5 runs (8 atoms, 504 k-points, spin-polarised): from 11 s (bands at 84 k-points) to 60 s (bands at 320 k-points) on 16 vCPUs, summing to 3.7 min.", "BoltzTraP2, band interpolation and Boltzmann transport, 3 runs (8 atoms, 9 bands): from 5 s (84 irreducible k-points) to 6 s (190 irreducible k-points) on 4 vCPUs (Intel Xeon), summing to 16 s.", "Together these used 60 vCPU-minutes."]}}